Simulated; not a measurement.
{"formula": "ZnAl14Si", "space_group": "Amm2", "property": "Bader charges", "method": {"name": "r²SCAN, with Bader's analysis of the density", "program": "our DFT code", "known_error": "In our tests on over 100 crystals, our DFT code's and VASP's mean charges of an element differed by 0.01 e in the median, and by about 0.3 e at most, in perchlorates, where our DFT code's match a calculation with all the electrons."}, "notes": ["Sites are numbered by element in the order of the structure's list, and are given only where an element's atoms differ by 0.05 e or more.", "A Bader charge is not an oxidation state: in a salt it's usually smaller, and in an alloy it also counts how the atoms share the space.", "Our own script averages the atoms' charges, and gives any maximum of the density on a bond between two like atoms of a non-metal or metalloid to those atoms.", "Electrons between the atoms, as in an electride, count as an atom's unless the density has a maximum there."], "values": {"mean_charges_e": {"Zn": -0.47, "Al": 0.14, "Si": -1.48}, "charges_of_unlike_sites_e": {"Al1": -0.04, "Al2": -0.04, "Al3": 0.18, "Al4": 0.13, "Al5": 0.24, "Al6": 0.0, "Al7": 0.24}, "mean_basin_volumes_Å3": {"Zn": 16.5, "Al": 15.2, "Si": 22.7}}, "structure": {"cell": {"a": 9.201, "b": 5.632, "c": 9.725}, "sites": [["Zn", "2a", 0, 0, 0], ["Al", "2b", 0.5, 0, 0.1693], ["Al", "2b", 0.5, 0, 0.6688], ["Al", "4c", 0.2477, 0, 0.336], ["Al", "4c", 0.2492, 0, 0.8354], ["Al", "4d", 0, 0.2504, 0.7529], ["Al", "4e", 0.5, 0.2499, 0.9195], ["Al", "8f", 0.2469, 0.25, 0.0849], ["Si", "2a", 0, 0, 0.5065]], "relaxed_in": "r²SCAN", "starting_structure": "a calculated one from the Alexandria database"}, "ground_state": {"method": "r²SCAN", "program": "our DFT code", "energy_above_hull_meV_per_atom": 62, "magnetic_order": "none"}, "run_times": {"this_property": ["Our DFT code, r²SCAN single point with Bader charges (16 atoms, 1,008 k-points): 17 s on 16 vCPUs (AMD EPYC)."]}}